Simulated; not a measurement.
{"formula": "NbMnGe", "space_group": "Pnma", "property": "electric field gradients and quadrupole couplings", "method": {"name": "r²SCAN", "program": "dft", "known_error": "In our tests on 74 crystals, none a known magnet or with a U, 83 quadrupole couplings lay typically 10% from the measured ones, but small ones can be far off, and in four salts with nearly degenerate d orbitals Fe's Mössbauer splittings were mostly 1.6 to 3 times too large."}, "notes": ["The gradients are for atoms at rest. Vzz is the tensor's principal value of largest size. A coupling is the size of eQVzz/h, for the isotope's tabulated quadrupole moment Q (Stone, IAEA, INDC(NDS)-0833, 2021).", "The gradients are those of the magnetic state, whose order, uneven filling of the orbitals or slight distortion can give a site a gradient or an asymmetry that the structure's symmetry forbids. Where it makes a site's atoms differ, the largest is given. An NQR line leaves out the hyperfine field of that order, which would split it.", "The remaining notes are on the crystal's structure and ground state.", "r²SCAN can give a metal moments that are too large, or that the real one lacks, and can choose the wrong order."], "caution": "Some of these results are doubtful; see the notes after them.", "values": {"sites": {"Nb": {"Vzz_1e21_V_per_m2": -2.19, "asymmetry": 0.72, "Vzz_axis": "towards a neighbouring Ge", "isotope": "93Nb", "quadrupole_coupling_size_MHz": 17.0, "highest_NQR_line_MHz": 2.71}, "Mn": {"Vzz_1e21_V_per_m2": 1.79, "asymmetry": 0.42, "isotope": "55Mn", "quadrupole_coupling_size_MHz": 14.3, "highest_NQR_line_MHz": 4.16}, "Ge": {"Vzz_1e21_V_per_m2": -1.2, "asymmetry": 0.17, "isotope": "73Ge", "quadrupole_coupling_size_MHz": 5.67, "highest_NQR_line_MHz": 0.943}}}, "structure": {"cell": {"a": 6.456, "b": 3.63, "c": 7.712}, "sites": [["Nb", "4c", 0.0412, 0.25, 0.1773], ["Mn", "4c", 0.1368, 0.25, 0.5631], ["Ge", "4c", 0.2559, 0.25, 0.8715]], "relaxed_in": "r²SCAN", "starting_structure": "a calculated one from the Open Quantum Materials Database"}, "ground_state": {"method": "r²SCAN", "program": "dft", "energy_above_hull_meV_per_atom": 16, "magnetic_order": "ferromagnetic", "kind_of_order_is_decided_in_this_method": false}, "notes_on_the_results": {"notes": ["By Löwdin's projections, Nb's d orbitals hold 4.43 electrons, and dxy + dx²−y² − (dxz + dyz)/2 − dz² is −0.01, with z along the axis of Vzz. These counts move charge from anions to cations, so they compare only between sites with like neighbours, and to about 0.03 electron. A positive imbalance makes Vzz more positive, but uneven p orbitals, which aren't counted, often outweigh it.", "At Mn and Ge, a coarser mesh of k-points may change the gradient by up to a quarter, or by 0.04 × 10²¹ V/m² where it is small.", "The remaining notes are on the crystal's structure and ground state.", "The crystal lies 16 meV per atom above another structure of this formula, in space group P-62m.", "The magnetic order is undecided, since the lowest states are too close to rank with confidence."]}, "run_times": {"this_property": ["r²SCAN single point with electric field gradients, 2 runs (12 atoms, spin-polarised): 38 s (480 k-points) and 47 s (1,008 k-points) on 16 vCPUs (AMD EPYC).", "r²SCAN single point (12 atoms, 480 k-points, spin-polarised): 41 s on 16 vCPUs (AMD EPYC).", "Together these used 34 vCPU-minutes."]}}